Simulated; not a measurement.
{"formula": "CaLaAuSe3", "space_group": "Cmcm", "property": "Mössbauer parameters", "of": {"nucleus": "197Au"}, "method": {"name": "r²SCAN+rVV10", "program": "dft", "known_error": "Those of linear gold(I) were 11 to 38% too small, and those of square-planar gold(III) up to 1.9 mm/s off, most of all where the measured one is near zero."}, "notes": ["Spin–orbit coupling is left out, which can move the gradients at and beside Au. In our tests it moved some heavy elements' by next to nothing, and Bi's in Bi₂Se₃ by over half.", "Where the asymmetry is near 1, the signs and Vzz's axis say little.", "The remaining notes are on the crystal's structure and ground state.", "The gap in r²SCAN+rVV10 is typically 20 to 30% too narrow, by our tests."], "values": {"sites": {"Au": {"isomer_shift_mm_per_s": null, "quadrupole_splitting_mm_per_s": 1.28, "Vzz_1e21_V_per_m2": 10.9, "asymmetry": 0.81, "Vzz_axis": "along a"}}}, "structure": {"cell": {"a": 4.12, "b": 13.526, "c": 11.038}, "sites": [["Ca", "4c", 0, 0.2387, 0.25], ["La", "4a", 0, 0, 0], ["Au", "4c", 0, 0.5275, 0.25], ["Se", "4c", 0, 0.9007, 0.25], ["Se", "8f", 0, 0.3481, 0.5716]], "relaxed_in": "r²SCAN+rVV10", "starting_structure": "a calculated one from the Alexandria database"}, "ground_state": {"method": "r²SCAN+rVV10", "program": "dft", "energy_above_hull_meV_per_atom": 129, "magnetic_order": "none"}, "notes_on_the_results": {"notes": ["The parameters are for atoms at rest. Velocities are for the γ ray of 77.3 keV. The splitting has the sign of eQVzz, for the ground level's tabulated quadrupole moment Q of +547 mb (Stone, IAEA, INDC(NDS)-0833, 2021).", "At Au the isomer shift comes out as −0.62 mm/s.", "By Löwdin's projections in the DFT code, Au's d orbitals hold 9.71 electrons, and dxy + dx²−y² − (dxz + dyz)/2 − dz² is −0.03, with z along the axis of Vzz. These counts move charge from anions to cations, so they compare only between sites with like neighbours, and to about 0.03 electron. A positive imbalance makes Vzz more positive, but uneven p orbitals, which aren't counted, often outweigh it.", "The isomer shift is against a source in Pt, from the density at the nucleus by a straight line that is fitted to the measured shifts of 12 sites. It misses those by nearly a fifth of their range, so the shift isn't given as a value."]}, "run_times": {"this_property": ["r²SCAN+rVV10 single point with electric field gradients (12 atoms, 144 k-points): 56 s on 4 vCPUs (Intel Xeon).", "r²SCAN+rVV10 single point (12 atoms, 144 k-points): 41 s on 4 vCPUs (AMD EPYC).", "Together these used 6.5 vCPU-minutes."]}}